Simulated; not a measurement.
{"formula": "Sr3Sn2S7", "space_group": "Pbam", "property": "Mössbauer parameters", "of": {"nucleus": "119Sn"}, "method": {"name": "r²SCAN", "program": "dft", "known_error": "In our tests its isomer shifts missed 27 measured ones by 0.12 mm/s on average, and its splittings were typically a quarter off, and too large for tin(II)."}, "notes": ["The parameters are for atoms at rest. Velocities are for the γ ray of 23.87 keV. The splitting has the sign of eQVzz, for the excited level's tabulated quadrupole moment Q of −132 mb (Stone, IAEA, INDC(NDS)-0833, 2021).", "The isomer shift is against CaSnO₃ or SnO₂, from the density at the nucleus by a straight line that is fitted to the measured shifts of 27 sites. How well it ranks similar crystals hasn't been tested.", "Spin–orbit coupling is left out, which can move the gradients at and beside Sn. In our tests it moved some heavy elements' by next to nothing, and Bi's in Bi₂Se₃ by over half."], "structure": {"cell": {"a": 11.525, "b": 12.855, "c": 4.008}, "sites": [["Sr", "2a", 0, 0, 0], ["Sr", "4g", 0.1151, 0.3482, 0], ["Sn", "4h", 0.2166, 0.6034, 0.5], ["S", "2d", 0, 0.5, 0.5], ["S", "4g", 0.1485, 0.7007, 0], ["S", "4h", 0.0843, 0.1752, 0.5], ["S", "4h", 0.2041, 0.9309, 0.5]], "relaxed_in": "r²SCAN", "starting_structure": "a calculated one from the Materials Project"}, "values": {"sites": {"Sn": {"isomer_shift_mm_per_s": 1.29, "quadrupole_splitting_mm_per_s": 0.64, "Vzz_1e21_V_per_m2": -7.02, "asymmetry": 0.79, "Vzz_axis": "towards a neighbouring S"}}}, "ground_state": {"method": "r²SCAN", "program": "dft", "energy_above_hull_meV_per_atom": 19, "magnetic_order": "none"}, "notes_on_the_results": {"notes": ["By Löwdin's projections, Sn's valence shell holds 1.15 s and 1.96 p electrons, of which the p orbital along the axis of Vzz holds 0.66 electrons, and the two across it 0.65 each on average. These counts move charge from anions to cations, so they compare only between sites with like neighbours, and to about 0.03 electron. In our tests an imbalance of under 0.2 electron followed the gradient poorly. In a few test crystals an s electron was worth about +3.6 mm/s of shift, and a p electron −0.4.", "The remaining notes are on the crystal's structure and ground state.", "At its size, the gap in r²SCAN is typically 20 to 40% too narrow, by our tests, and can be under half the real one."]}, "run_times": {"this_property": ["r²SCAN single point with electric field gradients (24 atoms, 84 k-points): 10 s on 16 vCPUs (AMD EPYC).", "r²SCAN single point (24 atoms, 84 k-points): 15 s on 16 vCPUs (AMD EPYC).", "Together these used 6.7 vCPU-minutes."]}}